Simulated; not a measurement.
{"material": "amorphous SiO₂/largely crystalline HfO₂ with an oxide layer of 50% Po and 50% Zr", "family": "dipole layers between amorphous silica and largely crystalline hafnia", "design": {"dopant": "Zr", "codopant": "Po", "share": 50}, "added_cations_1e14_per_cm2": {"Po": 3.63, "Zr": 3.63}, "method": "Learned potentials made this structure. NEP89 quenched the two films, and PET-MAD relaxed them, and then, with every mass set to 25 u, melted the middle of the stack at 5000 K, held it at 3200 K for 4.5 ps, cooled it to 1400 K in 9 ps and then to 100 K, and relaxed it. r²SCAN at 500 eV (PAW, Γ point, dipole correction) then relaxed it for up to 12 steps, towards 0.12 eV/Å. Atoms tagged 0 stayed where the potentials put them, and those tagged 2 moved as one body. The undoped stacks' and crystalline oxides' values were calculated beforehand in the DFT code, with the same PAW files. A threshold shift is the vacuum step of a blank, which is the same stack with a layer of HfO₂, less this stack's.", "check_against_measurements": "This method missed its check: for six elements, differences between mean shifts were 0.32 V off, where 0.25 was allowed and predicting no change gives 0.44. That supports a large change's direction, and not its size. The other quantities are unchecked. No measured shift was compared for Po. No measured shift was compared for Zr.", "limits": "There is no silicon channel, gate metal or fixed charge, and the layer was put at the interface by hand. The potentials have no explicit long-range electrostatics. PET-MAD's energies favour large dipoles more than r²SCAN's do, so it probably exaggerates differences between layers. The slab's free faces can set its gap. The melt's height is fixed by an assumed volume for each oxide, which the added thickness mostly repeats.", "note": "This is one small glass. Its step scatters from glass to glass by 0.6 to 1.2 V, depending on the layer, so only the mean of many is a prediction. A state's shares are as the DFT code divides it among the atoms, and another division would give other shares.", "zero_of_the_shifts": "The blank only adds HfO₂ to HfO₂, which should shift nothing, yet its vacuum step lies 0.26 ± 0.05 V from that of the stack with no layer, for an unknown cause. So the zero of these shifts is unsure by about that much, and those from the blank were mostly more negative than the measured ones.", "threshold_shift_of_all_cells_V": {"mean": -0.656, "standard_error": 0.065, "cells": 125, "mean_from_the_stack_with_no_layer": -0.385}, "r2SCAN": {"vacuum_step_hafnia_less_silica_eV": -1.086, "slab_gap_eV": 2.89, "highest_filled_state_shares": {"O": 0.95, "Si": 0.0, "Hf": 0.05, "Po": 0.0, "Zr": 0.0}, "lowest_empty_state_shares": {"O": 0.45, "Si": 0.02, "Hf": 0.01, "Po": 0.48, "Zr": 0.04}, "threshold_shift_V": -0.279, "largest_force_left_eV_per_angstrom": 0.057, "dopants": {"Po": {"effective_coordination_number": 3.58, "oxygen_bond_angstrom": 2.084, "share_of_its_oxygens_on_Si": 0.54, "share_of_its_oxygens_on_Hf": 0.31}, "Zr": {"effective_coordination_number": 5.46, "oxygen_bond_angstrom": 2.09, "share_of_its_oxygens_on_Si": 0.19, "share_of_its_oxygens_on_Hf": 0.86}}, "Si_O_Si_bridges": 43, "oxygens_on_one_Si": 11, "O_O_bonds": 0}, "structure_from_the_learned_potentials": {"cell_angstrom": [10.5, 10.5, 29.0], "elements": "O O O O O Si Si O Si Si Si Si O O O O O O Si O O O Si O Si Si O Si Si O O O O O O Si O O O O Si O O O O Si Si Si O O O Si Si Si O O O O O O O Si O O O Si O O Si Si O O Hf O O O Hf Hf O O O O Hf O O Hf O O Hf O Hf O O O Hf O O O O O Hf Hf O O O O O O O Hf O O O O O O O Hf Hf Hf Hf O O O O O Hf O O Hf Hf O O Hf Hf O O Hf Hf O Hf Hf O O Po O O Zr O Po Zr O O O O O O O O O Po O Zr Zr O O O Po", "tags": "000111011101001011000011101100111010001100010100101011000010011110001111122112112121112111222211122221122222211211121122211122222212112112111221111111111111111111111111", "positions_angstrom": [[0.65, 7.372, 8.476], [7.923, 1.244, 8.704], [8.606, 9.774, 5.692], [0.998, 2.0, 11.111], [2.755, 8.006, 10.584], [7.512, 6.974, 9.89], [7.054, 9.508, 6.134], [6.246, 7.812, 10.476], [8.302, 2.779, 9.04], [7.708, 0.274, 13.65], [3.577, 5.791, 7.066], [0.762, 5.405, 13.316], [9.646, 9.429, 7.999], [1.666, 3.479, 5.14], [8.917, 7.798, 9.992], [0.365, 2.667, 7.238], [9.017, 0.398, 18.961], [0.95, 4.556, 10.152], [6.63, 6.561, 6.87], [2.725, 1.775, 6.761], [2.504, 6.864, 6.467], [7.392, 6.573, 8.314], [2.056, 1.492, 9.996], [4.842, 9.598, 12.091], [6.742, 3.206, 14.247], [6.426, 0.661, 8.442], [5.676, 0.491, 9.877], [7.71, 4.195, 11.449], [10.016, 9.482, 6.431], [9.395, 3.806, 5.367], [9.744, 2.848, 9.678], [7.625, 5.744, 10.962], [7.149, 0.319, 12.104], [0.58, 0.2, 6.248], [4.862, 1.745, 12.12], [1.262, 1.297, 7.251], [8.175, 3.65, 7.68], [7.003, 2.709, 5.44], [2.234, 3.162, 15.39], [3.29, 5.292, 10.959], [0.353, 3.848, 6.091], [1.536, 0.612, 8.679], [5.041, 6.431, 7.158], [2.813, 0.217, 10.682], [3.737, 4.37, 6.321], [2.773, 6.708, 11.546], [5.783, 1.675, 5.75], [3.136, 2.977, 5.756], [7.224, 3.314, 10.175], [4.432, 2.27, 5.023], [1.865, 5.595, 14.478], [7.929, 3.869, 6.093], [2.503, 4.486, 9.74], [1.955, 9.375, 10.99], [6.676, 9.743, 7.707], [6.801, 7.912, 5.964], [5.627, 1.62, 7.384], [6.175, 0.134, 5.308], [10.138, 6.817, 20.279], [0.434, 5.36, 6.708], [0.163, 8.031, 6.014], [10.16, 8.454, 9.179], [0.489, 9.269, 10.3], [6.82, 3.976, 12.8], [0.02, 1.249, 16.553], [0.928, 6.899, 6.92], [2.892, 5.455, 8.498], [7.207, 5.324, 5.983], [5.606, 0.465, 11.504], [0.098, 3.411, 11.019], [2.892, 2.878, 9.601], [1.266, 6.567, 12.199], [1.614, 3.755, 19.905], [1.752, 0.17, 21.964], [10.496, 8.275, 23.975], [1.658, 5.597, 18.687], [6.725, 3.973, 17.472], [3.499, 1.587, 22.448], [4.009, 8.979, 15.698], [0.617, 1.721, 20.105], [7.0, 0.217, 23.919], [9.98, 3.982, 19.645], [10.497, 6.835, 22.451], [0.584, 9.278, 19.777], [7.115, 6.998, 20.351], [8.983, 9.072, 19.94], [5.247, 7.95, 22.161], [3.555, 4.388, 19.748], [2.061, 0.196, 19.838], [9.839, 6.003, 13.848], [5.248, 9.423, 23.55], [8.759, 5.421, 21.965], [3.498, 0.218, 23.921], [8.745, 7.947, 22.163], [5.155, 3.136, 19.973], [3.366, 1.878, 20.365], [1.358, 3.191, 18.009], [6.994, 8.276, 23.977], [5.248, 2.701, 22.158], [7.0, 5.466, 23.92], [5.248, 4.173, 23.548], [3.71, 6.165, 18.512], [1.259, 8.332, 14.926], [0.001, 5.466, 23.925], [3.498, 5.468, 23.922], [3.499, 8.277, 23.975], [8.759, 0.17, 21.965], [1.75, 5.42, 21.966], [0.0, 0.215, 23.922], [6.174, 8.462, 16.019], [2.327, 0.437, 17.912], [8.748, 2.698, 22.162], [3.144, 5.987, 16.486], [5.532, 2.356, 18.172], [3.96, 9.734, 19.65], [1.748, 7.948, 22.164], [10.262, 3.944, 15.727], [5.433, 8.335, 19.973], [3.497, 6.838, 22.45], [6.996, 6.837, 22.451], [1.748, 9.423, 23.55], [5.175, 7.792, 18.019], [6.874, 4.23, 19.674], [2.494, 1.153, 13.88], [5.253, 0.174, 21.964], [0.0, 3.026, 23.972], [8.749, 9.422, 23.55], [6.996, 3.027, 23.974], [1.751, 2.698, 22.161], [1.751, 4.172, 23.55], [1.483, 4.74, 16.593], [3.5, 3.026, 23.974], [5.18, 5.064, 17.764], [8.527, 5.403, 19.784], [6.997, 1.588, 22.449], [5.278, 7.146, 14.721], [7.0, 9.584, 19.758], [8.752, 4.172, 23.549], [6.991, 0.84, 18.602], [6.655, 1.672, 20.38], [10.013, 2.089, 18.312], [10.5, 1.585, 22.448], [5.249, 5.423, 21.964], [8.102, 2.405, 17.751], [0.533, 2.1, 14.822], [8.266, 5.3, 17.735], [0.94, 3.937, 12.654], [0.604, 7.461, 18.498], [2.482, 8.056, 17.967], [10.472, 8.559, 13.445], [3.164, 7.266, 14.97], [7.572, 1.788, 14.255], [6.798, 9.617, 14.388], [1.597, 9.421, 12.573], [9.309, 10.396, 13.744], [3.804, 7.087, 12.771], [7.821, 7.377, 15.776], [7.342, 4.193, 15.424], [9.195, 8.138, 18.278], [0.146, 6.338, 16.724], [3.526, 2.778, 13.451], [3.842, 7.041, 20.328], [8.939, 5.759, 15.787], [3.75, 9.666, 17.559], [5.922, 10.17, 17.239], [9.224, 3.832, 11.861], [5.203, 2.919, 14.704], [5.814, 7.911, 12.604]]}, "structure_after_r2SCAN": {"cell_angstrom": [10.5, 10.5, 29.0], "elements": "O O O O O Si Si O Si Si Si Si O O O O O O Si O O O Si O Si Si O Si Si O O O O O O Si O O O O Si O O O O Si Si Si O O O Si Si Si O O O O O O O Si O O O Si O O Si Si O O Hf O O O Hf Hf O O O O Hf O O Hf O O Hf O Hf O O O Hf O O O O O Hf Hf O O O O O O O Hf O O O O O O O Hf Hf Hf Hf O O O O O Hf O O Hf Hf O O Hf Hf O O Hf Hf O Hf Hf O O Po O O Zr O Po Zr O O O O O O O O O Po O Zr Zr O O O Po", "tags": "000111011101001011000011101100111010001100010100101011000010011110001111122112112121112111222211122221122222211211121122211122222212112112111221111111111111111111111111", "positions_angstrom": [[0.65, 7.372, 8.476], [7.923, 1.244, 8.704], [8.606, 9.774, 5.692], [1.032, 1.962, 11.082], [2.96, 8.023, 10.518], [7.574, 6.975, 9.871], [7.054, 9.508, 6.134], [6.292, 7.765, 10.463], [8.345, 2.772, 9.033], [8.062, 0.25, 13.516], [3.577, 5.791, 7.066], [1.113, 5.398, 13.248], [9.646, 9.429, 7.999], [1.666, 3.479, 5.14], [8.951, 7.838, 9.995], [0.365, 2.667, 7.238], [9.614, 0.34, 18.856], [1.045, 4.549, 10.151], [6.63, 6.561, 6.87], [2.725, 1.775, 6.761], [2.504, 6.864, 6.467], [7.392, 6.573, 8.314], [2.112, 1.475, 9.982], [5.069, 9.645, 12.164], [7.086, 3.179, 14.214], [6.426, 0.661, 8.442], [5.73, 0.463, 9.883], [7.844, 4.21, 11.439], [10.016, 9.482, 6.431], [9.395, 3.806, 5.367], [9.799, 2.876, 9.648], [7.764, 5.751, 10.94], [7.417, 0.265, 11.994], [0.58, 0.2, 6.248], [5.194, 1.788, 12.11], [1.262, 1.297, 7.251], [8.175, 3.65, 7.68], [7.003, 2.709, 5.44], [2.675, 3.121, 15.278], [3.471, 5.275, 10.911], [0.353, 3.848, 6.091], [1.536, 0.612, 8.679], [5.041, 6.431, 7.158], [2.914, 0.218, 10.626], [3.737, 4.37, 6.321], [3.045, 6.734, 11.488], [5.783, 1.675, 5.75], [3.136, 2.977, 5.756], [7.31, 3.319, 10.196], [4.432, 2.27, 5.023], [2.275, 5.568, 14.359], [7.929, 3.869, 6.093], [2.596, 4.475, 9.748], [2.097, 9.352, 10.938], [6.676, 9.743, 7.707], [6.801, 7.912, 5.964], [5.627, 1.62, 7.384], [6.175, 0.134, 5.308], [10.726, 6.767, 20.139], [0.434, 5.36, 6.708], [0.163, 8.031, 6.014], [10.2, 8.475, 9.186], [0.607, 9.225, 10.293], [6.98, 4.005, 12.802], [0.565, 1.175, 16.398], [0.928, 6.899, 6.92], [2.892, 5.455, 8.498], [7.207, 5.324, 5.983], [5.837, 0.46, 11.504], [0.191, 3.399, 10.993], [2.961, 2.862, 9.609], [1.549, 6.582, 12.144], [2.214, 3.689, 19.784], [2.386, 0.089, 21.839], [11.13, 8.194, 23.849], [2.234, 5.548, 18.569], [7.273, 3.908, 17.402], [4.133, 1.505, 22.323], [4.51, 8.965, 15.563], [1.235, 1.666, 19.985], [7.634, 0.136, 23.794], [10.579, 3.923, 19.508], [11.131, 6.754, 22.326], [1.179, 9.211, 19.658], [7.757, 6.968, 20.226], [9.564, 8.988, 19.837], [5.881, 7.868, 22.036], [4.156, 4.318, 19.576], [2.652, 0.121, 19.731], [10.218, 6.026, 13.799], [5.882, 9.342, 23.424], [9.393, 5.34, 21.84], [4.132, 0.136, 23.795], [9.379, 7.866, 22.038], [5.736, 3.049, 19.9], [3.992, 1.804, 20.25], [1.931, 3.127, 17.887], [7.628, 8.194, 23.852], [5.882, 2.62, 22.032], [7.634, 5.385, 23.795], [5.882, 4.091, 23.423], [4.29, 6.105, 18.37], [1.688, 8.344, 14.914], [0.635, 5.385, 23.799], [4.132, 5.387, 23.797], [4.133, 8.196, 23.85], [9.393, 0.088, 21.84], [2.384, 5.339, 21.84], [0.634, 0.134, 23.797], [6.678, 8.39, 15.923], [2.896, 0.39, 17.808], [9.383, 2.617, 22.037], [3.661, 5.885, 16.341], [6.113, 2.307, 18.083], [4.54, 9.667, 19.533], [2.382, 7.867, 22.039], [10.726, 3.91, 15.653], [6.035, 8.278, 19.859], [4.131, 6.756, 22.324], [7.63, 6.756, 22.326], [2.383, 9.341, 23.425], [5.753, 7.764, 17.883], [7.438, 4.187, 19.565], [2.822, 1.204, 13.69], [5.887, 0.093, 21.839], [0.634, 2.944, 23.847], [9.383, 9.34, 23.425], [7.631, 2.946, 23.848], [2.385, 2.617, 22.035], [2.385, 4.09, 23.424], [1.982, 4.689, 16.504], [4.135, 2.945, 23.849], [5.769, 5.068, 17.581], [9.119, 5.325, 19.678], [7.632, 1.507, 22.324], [5.711, 7.099, 14.604], [7.594, 9.524, 19.602], [9.386, 4.091, 23.424], [7.596, 0.784, 18.481], [7.284, 1.614, 20.252], [10.6, 2.009, 18.192], [11.134, 1.504, 22.323], [5.884, 5.341, 21.838], [8.697, 2.356, 17.633], [0.953, 2.091, 14.685], [8.804, 5.268, 17.649], [1.143, 3.918, 12.611], [1.184, 7.43, 18.378], [3.069, 7.997, 17.783], [10.803, 8.515, 13.53], [3.575, 7.262, 14.932], [7.925, 1.775, 14.099], [7.203, 9.571, 14.27], [1.805, 9.384, 12.528], [9.658, 10.38, 13.603], [4.103, 7.105, 12.695], [8.351, 7.372, 15.62], [7.799, 4.133, 15.342], [9.794, 8.119, 18.141], [0.673, 6.29, 16.629], [3.939, 2.814, 13.45], [4.468, 6.967, 20.186], [9.433, 5.716, 15.746], [4.331, 9.645, 17.439], [6.488, 10.131, 17.102], [9.356, 3.832, 11.866], [5.575, 2.835, 14.734], [6.085, 7.972, 12.57]]}, "run_times": ["melt and quench of 2 cells with the learned potential PET-MAD, 64 runs (168 atoms): 2,238 to 5,325 s each on 4 vCPUs (AMD EPYC, Intel Xeon).", "r²SCAN relaxation, 127 runs (168 atoms): 553 to 5,381 s each on 16 vCPUs (AMD EPYC, Intel Xeon).", "HSE06 single point, 4 runs (168 atoms): 785 to 1,457 s each on 16 vCPUs (AMD EPYC, Intel Xeon)."]}